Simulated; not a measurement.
{"formula": "Sc2Zn3Ga", "space_group": "Pmm2", "property": "magnetic moments under pressure", "method": {"name": "r²SCAN, from cells of slightly less and more volume with the shape and atoms relaxed, at 0 K", "program": "dft", "known_error": "In our tests of r²SCAN on three strongly magnetic metals, the net moment's fall with pressure was within 12% of the measured one in two of them, but three times too small in YFe₂, and in 29 crystals whose d ln m/d ln V was 1 or more, another meta-GGA found no magnetic order in half, and typically differed by a factor of two in the rest."}, "caution": "The crystal's structure or ground state is in some doubt; see the notes after the results.", "values": {"log_moment_slope_with_log_volume": -0.68, "hydrostatic_bulk_modulus_GPa": 86.4}, "structure": {"cell": {"a": 3.216, "b": 4.297, "c": 7.455}, "sites": [["Sc", "1a", 0, 0, 0], ["Sc", "1b", 0, 0.5, 0.4999], ["Zn", "1c", 0.5, 0, 0.3372], ["Zn", "1c", 0.5, 0, 0.6681], ["Zn", "1d", 0.5, 0.5, 0.8298], ["Ga", "1d", 0.5, 0.5, 0.1651]], "relaxed_in": "r²SCAN", "starting_structure": "a calculated one from the Open Quantum Materials Database"}, "ground_state": {"method": "r²SCAN", "program": "dft", "energy_above_hull_meV_per_atom": 19, "magnetic_order": "ferromagnetic", "kind_of_order_is_decided_in_this_method": false}, "notes_on_the_results": {"notes": ["With 2% less and more volume (steps of 0.02 in ln V), and the shape and atoms relaxed, in the same magnetic order, the pressure changes by +1.80 and −1.65 GPa, which is a bulk modulus of 86.4 GPa. Each 1% of volume changes a by 0.50%, b by 0.25% and c by 0.25%.", "The integral of the spin density's size, which is 0.11 μB per atom, changes by +1.26% when squeezed and by −1.44% when stretched, so d ln m/d ln V is −0.68. The net moment changes by +0.009 and −0.010 μB per formula unit.", "The remaining notes are on the crystal's structure and ground state.", "The magnetic order is undecided, since a rougher run with opposed spins, which are slight within the atomic spheres, ended near or below parallel spins and wasn't followed up. DFT often gives a metal weak moments that the real one lacks, so this one's may not be real."]}, "run_times": {"this_property": ["r²SCAN relaxation in a fixed cell, 6 runs (6 atoms, 880 k-points, spin-polarised): from 21 s (3 steps) to 82 s (2 steps) on 16 vCPUs, summing to 5.2 min."]}}